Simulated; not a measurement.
{"formula": "LiSn2IBr4", "space_group": "C2/m", "property": "band gap", "method": {"name": "HSE06, without phonons or spin–orbit coupling, but for the values that name the coupling", "program": "dft", "known_error": "In our tests on 31 oxides and halides of Zn, Cd, Ga, In, Ge, Sn or Sb, HSE06's gap was nearly always narrower than the measured one, by 0.55 eV on average."}, "notes": ["The change that spin–orbit coupling makes to the gap is from HSE06 made self-consistent with it.", "Coordinates of k are in the reciprocal axes of the conventional cell."], "structure": {"cell": {"a": 13.047, "b": 4.101, "c": 9.707, "beta": 115.92}, "sites": [["Li", "2a", 0, 0, 0], ["Sn", "4i", 0.192, 0, 0.744], ["I", "2d", 0, 0.5, 0.5], ["Br", "4i", 0.1646, 0, 0.2925], ["Br", "4i", 0.3826, 0, 0.0586]], "relaxed_in": "r²SCAN+rVV10", "starting_structure": "a calculated one from the Alexandria database"}, "values": {"band_gap_eV": 2.98, "gap_type": "direct", "valence_top_at": "zone-boundary point k = (1, 0, 0)", "conduction_bottom_at": "zone-boundary point k = (1, 0, 0)", "least_direct_gap_eV": 2.98, "band_gap_with_spin_orbit_eV": 2.79, "least_direct_gap_with_spin_orbit_eV": 2.79}, "ground_state": {"method": "r²SCAN+rVV10", "program": "dft", "energy_above_hull_meV_per_atom": 28, "band_gap_eV": 2.59, "band_gap_with_spin_orbit_eV": 2.4, "magnetic_order": "none"}, "run_times": {"this_property": ["HSE06 single point with band energies (8 atoms, 54 k-points, bands at 6 k-points): 17 s on 16 vCPUs (Intel Xeon).", "HSE06 single point (8 atoms, 24 k-points): 5 s on 16 vCPUs (AMD EPYC).", "HSE06+SOC single point (8 atoms, 24 k-points): 51 s on 16 vCPUs (Intel Xeon).", "Together these used 19 vCPU-minutes."]}}